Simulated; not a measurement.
{"series": "Al adatoms on W(110), under strain", "what_changes": "the biaxial strain", "about": "These values are gathered from the members' own records, and the series may have further members that aren't given here. A pair of members is compared in the methods that have both. The methods disagree on it if two put it in opposite orders, each by more than any stated margin, and it's otherwise too close to tell if one is within that margin. Signs are counted likewise. A percentage is null where the mean size is within the margin. Agreement between methods doesn't show that they're right.", "quantities": [{"quantity": "barrier for hopping, in the easiest direction, in eV", "methods_and_checks": [{"for": ["3% of biaxial compression", "1.5% of biaxial compression", "1.5% of biaxial tension", "3% of biaxial tension"], "about": "Plane-wave PAW in the DFT code. Sites and paths were searched on a learned potential that was corrected to each member's first method, and were converged in every semilocal one, while any hybrid's values are single points. A barrier for hopping is the highest saddle on the lowest route that was found from the adatom's lowest site to a copy of it, less that site's energy. On flat faces, mostly of metals, r²SCAN+rVV10's barriers have a median error of 26% against 87 measurements, which misses our mark of 20%. No strained, capped, alloyed or partly covered metal was among them."}, {"for": ["no strain"], "about": "Plane-wave PAW in the DFT code. Sites and paths were searched on a learned potential that was corrected to each member's first method, and were converged in every semilocal one, while any hybrid's values are single points. A barrier for hopping is the highest saddle on the lowest route that was found from the adatom's lowest site to a copy of it, less that site's energy. On flat faces, mostly of metals, r²SCAN+rVV10's barriers have a median error of 26% against 87 measurements, which misses our mark of 20%."}], "members": [{"member": "3% of biaxial compression", "r²SCAN+rVV10": 0.574, "PBEsol": 0.522, "RPBE": 0.499}, {"member": "1.5% of biaxial compression", "r²SCAN+rVV10": 0.588, "PBEsol": 0.539, "RPBE": 0.512}, {"member": "no strain", "r²SCAN+rVV10": 0.598, "PBEsol": 0.555, "RPBE": 0.525}, {"member": "1.5% of biaxial tension", "r²SCAN+rVV10": 0.61, "PBEsol": 0.567, "RPBE": 0.537}, {"member": "3% of biaxial tension", "r²SCAN+rVV10": 0.622, "PBEsol": 0.578, "RPBE": 0.548}], "agreement": {"margin": 0.02, "all methods": {"on_each_member's_sign": {"agree": 5, "disagree": 0}, "on_each_pair's_order": {"agree": 6, "disagree": 0, "too_close_to_tell": 4}}, "PBEsol against r²SCAN+rVV10": {"on_each_member's_sign": {"agree": 5, "disagree": 0}, "on_each_pair's_order": {"agree": 6, "disagree": 0, "too_close_to_tell": 4}, "mean_difference": -0.0462, "mean_absolute_difference_as_percent_of_the_mean_size": 7.7, "mean_absolute_difference_in_changes_between_members_as_percent_of_their_mean_size": 20.3}, "RPBE against r²SCAN+rVV10": {"on_each_member's_sign": {"agree": 5, "disagree": 0}, "on_each_pair's_order": {"agree": 6, "disagree": 0, "too_close_to_tell": 4}, "mean_difference": -0.0742, "mean_absolute_difference_as_percent_of_the_mean_size": 12.4, "mean_absolute_difference_in_changes_between_members_as_percent_of_their_mean_size": 6.8}}}, {"quantity": "adsorption energy, in eV", "methods_and_checks": ["Plane-wave PAW in the DFT code. Sites and paths were searched on a learned potential that was corrected to each member's first method, and were converged in every semilocal one, while any hybrid's values are single points. An adsorption energy is from the clean slab and the free atom, and is negative where the atom binds. Against 26 measured adsorption energies of metal atoms, nearly all on metals, r²SCAN+rVV10's median error is 26% (0.53 eV; always guessing the measured median gives 15%), and it binds too strongly in 21. That misses our mark of 10%."], "members": [{"member": "3% of biaxial compression", "r²SCAN+rVV10": -4.115, "PBEsol": -4.1, "RPBE": -3.45}, {"member": "1.5% of biaxial compression", "r²SCAN+rVV10": -4.264, "PBEsol": -4.219, "RPBE": -3.566}, {"member": "no strain", "r²SCAN+rVV10": -4.367, "PBEsol": -4.317, "RPBE": -3.656}, {"member": "1.5% of biaxial tension", "r²SCAN+rVV10": -4.457, "PBEsol": -4.402, "RPBE": -3.739}, {"member": "3% of biaxial tension", "r²SCAN+rVV10": -4.525, "PBEsol": -4.457, "RPBE": -3.789}], "agreement": {"margin": 0.02, "all methods": {"on_each_member's_sign": {"agree": 5, "disagree": 0}, "on_each_pair's_order": {"agree": 10, "disagree": 0}}, "PBEsol against r²SCAN+rVV10": {"on_each_member's_sign": {"agree": 5, "disagree": 0}, "on_each_pair's_order": {"agree": 10, "disagree": 0}, "mean_difference": 0.0466, "mean_absolute_difference_as_percent_of_the_mean_size": 1.1, "mean_absolute_difference_in_changes_between_members_as_percent_of_their_mean_size": 11.5}, "RPBE against r²SCAN+rVV10": {"on_each_member's_sign": {"agree": 5, "disagree": 0}, "on_each_pair's_order": {"agree": 10, "disagree": 0}, "mean_difference": 0.706, "mean_absolute_difference_as_percent_of_the_mean_size": 16.2, "mean_absolute_difference_in_changes_between_members_as_percent_of_their_mean_size": 16.0}}}]}